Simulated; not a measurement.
{"formula": "Cs2TeCl6", "space_group": "Fm-3m", "property": "electric field gradients and quadrupole couplings", "method": {"name": "r²SCAN+rVV10", "program": "dft", "known_error": "In our tests on 74 crystals, 83 quadrupole couplings of various elements lay typically 10% from the measured ones, and within 25% four times in five, though small ones can be far off."}, "notes": ["The gradients are for atoms at rest. Vzz is the tensor's principal value of largest size. A coupling is the size of eQVzz/h, for the isotope's tabulated quadrupole moment Q (Stone, IAEA, INDC(NDS)-0833, 2021).", "Spin–orbit coupling is left out, which can move the gradients at and beside Te. In our tests it moved some heavy elements' by next to nothing, and Bi's in Bi₂Se₃ by over half.", "The remaining notes are on the crystal's structure and ground state.", "The gap of a halide in r²SCAN+rVV10 is typically 25 to 35% too narrow, by our tests.", "With spin–orbit coupling a gap in r²SCAN+rVV10 is usually too narrow, so it needn't be nearer the real one than the gap without."], "structure": {"cell": {"a": 10.37}, "sites": [["Cs", "8c", 0.25, 0.25, 0.25], ["Te", "4a", 0, 0, 0], ["Cl", "24e", 0.2462, 0, 0]], "relaxed_in": "r²SCAN+rVV10", "starting_structure": "a measured one from the Crystallography Open Database"}, "values": {"sites": {"Cs": {"Vzz_1e21_V_per_m2": 0.0}, "Te": {"Vzz_1e21_V_per_m2": 0.0}, "Cl": {"Vzz_1e21_V_per_m2": 15.8, "asymmetry": 0.0, "Vzz_axis": "along ⟨100⟩ (towards a neighbouring Te)", "isotope": "35Cl", "quadrupole_coupling_size_MHz": 31.1, "highest_NQR_line_MHz": 15.6}}}, "ground_state": {"method": "r²SCAN+rVV10", "program": "dft", "energy_above_hull_meV_per_atom": 0, "magnetic_order": "none"}, "notes_on_the_results": {"notes": ["Among the atoms of Cl, Vzz lies along 3 different directions.", "By Löwdin's projections, Cl's p orbital along the axis of Vzz holds 1.61 electrons, and the two across it 1.88 each on average. These counts move charge from anions to cations, so they compare only between sites with like neighbours, and to about 0.03 electron. In our tests such counts followed large changes of a gradient, but not always those of about 10%."]}, "run_times": {"this_property": ["r²SCAN+rVV10 single point with electric field gradients (9 atoms, 5×5×5 k-mesh): 8 s on 4 vCPUs (AMD EPYC).", "r²SCAN+rVV10 single point (9 atoms, 5×5×5 k-mesh): 9 s on 4 vCPUs (AMD EPYC).", "Together these used 68 vCPU-seconds."]}}